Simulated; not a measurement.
{"formula": "NaBa2CeF8", "space_group": "I-4m2", "property": "effective masses", "method": {"name": "r²SCAN+U without spin–orbit coupling or phonons, as the bare bands' conductivity masses, averaged over each edge's carriers at 300 K", "program": "The DFT code and BoltzTraP2 26.3.1"}, "notes": ["A carrier's mass is the harmonic mean over directions.", "The distance to the next band is the least at one k-point, among the states within 0.1 eV of the edge.", "The masses are averaged over magnetic domains.", "A density-of-states mass is that of one band with both spins which would hold as many carriers.", "The moments are held in their order, which a real crystal may have lost at 300 K. Another order, even of nearly the same energy, can halve or double a heavy mass.", "Values are capped at 50 mₑ. A heavier mass is only rough, and the interpolation's noise can make it far too light.", "These masses can depend strongly on the U, and with the same U two codes differed by a quarter in one of our tests. Real carriers in such a crystal may hop as small polarons, which are left out.", "Coordinates of k are in the reciprocal axes of the conventional cell.", "The remaining notes are on the crystal's structure and ground state.", "In our tests on UO₂, CeO₂ and CeF₃, the gap in r²SCAN+U was about 1 to 3 eV too narrow (against the measured gaps in Chen and Kaltsoyannis, J. Phys. Chem. C 126, 11426, 2022; Lukens et al., Chemical Science, 2023; and Itoh et al., Journal of Luminescence, 2009).", "r²SCAN+U can choose the wrong magnetic order, or give one to a crystal that really has none."], "caution": "Some of these results are doubtful; see the notes after them.", "structure": {"cell": {"a": 5.958, "c": 11.833}, "sites": [["Na", "2a", 0, 0, 0], ["Ba", "2b", 0, 0, 0.5], ["Ba", "2c", 0, 0.5, 0.25], ["Ce", "2d", 0, 0.5, 0.75], ["F", "16j", 0.2301, 0.262, 0.8693]], "relaxed_in": "r²SCAN+U (U = 1 eV on Ce)", "starting_structure": "a calculated one from the Alexandria database"}, "values": {"electron_mass_mₑ": "over 50", "electron_masses_by_direction_mₑ": {"in the ab plane": "over 50", "along c": "over 50"}, "electron_density_of_states_mass_mₑ": 39, "effective_density_of_conduction_states_at_300_K_per_cm3": 6.1e+21, "conduction_bottom_at": "zone-boundary point k = (0.5, 0, 0.5)", "distance_to_the_next_conduction_band_of_its_spin_eV": 0.0, "distance_to_the_conduction_bottom_of_the_other_spin_eV": 0.81, "hole_mass_mₑ": "over 50", "hole_masses_by_direction_mₑ": {"in the ab plane": "over 50", "along c": "over 50"}, "hole_density_of_states_mass_mₑ": 29, "effective_density_of_valence_states_at_300_K_per_cm3": 3.9e+21, "valence_top_at": "zone-boundary point k = (0.5, 0, 0.5)", "distance_to_the_next_valence_band_of_its_spin_eV": "over 3", "distance_to_the_valence_top_of_the_other_spin_eV": "over 3"}, "ground_state": {"method": "r²SCAN+U", "program": "dft", "energy_above_hull_meV_per_atom": 48, "magnetic_order": "ferromagnetic", "kind_of_order_is_decided_in_this_method": false}, "notes_on_the_results": {"notes": ["The conduction band comes within 0.02 eV of its bottom at Γ too.", "Electrons, whose edge lies at the zone-boundary point k = (0.5, 0, 0.5): 790 mₑ in the ab plane and 2300 along c, with a harmonic mean of 1000. Their band comes within 0.02 eV of that edge at Γ, where the gap counts as direct. Their density-of-states mass, that of one band with both spins which would hold as many carriers as all their valleys do, is 39.1 mₑ. At the edge's own wavevector, the next band of its spin lies 0.01 eV higher. Among the states within 0.1 eV of the edge, that vertical distance falls to zero. The other spin's edge lies about 0.81 eV higher.", "The valence band comes within 0.02 eV of its top at Γ too.", "Holes, whose edge lies at the zone-boundary point k = (0.5, 0, 0.5): 1300 mₑ in the ab plane and over 100000 along c, with a harmonic mean of 1900. Their band comes within 0.02 eV of that edge at Γ, where the gap counts as direct. Their density-of-states mass, that of one band with both spins which would hold as many carriers as all their valleys do, is 28.7 mₑ. At the edge's own wavevector, the next band of its spin lies 4.33 eV lower. Among the states within 0.1 eV of the edge, that vertical distance falls to about 4.31 eV. The other spin's edge lies about 4.32 eV lower.", "The gap of these bands, 2.04 eV, is well under HSE06's, 4.70, so their edges may be other states than the real ones, or have other shapes.", "The conduction band may be cerium's 4f, which r²SCAN misplaces.", "The remaining notes are on the crystal's structure and ground state.", "The magnetic order is undecided, since the lowest states are too close to rank with confidence.", "An order of the f orbitals strains the crystal by up to 0.4% and shifts atoms by up to 0.04 Å, which is averaged out in the structure that is given."], "on_the_method": {"known_error": "We have no test on magnets or on bands as narrow as its electrons' and holes', whose masses depend strongly on the functional and the U, and whose real carriers often hop as small polarons."}}, "run_times": {"this_property": ["r²SCAN+U single point with band energies, 5 runs (12 atoms, 200 k-points, spin-polarised): from 46 s (bands at 40 k-points) to 2.9 min (bands at 320 k-points) on 16 vCPUs (Intel Xeon), summing to 7.5 min.", "BoltzTraP2, band interpolation and Boltzmann transport (12 atoms, 4 bands, 72 irreducible k-points): 3 s on 4 vCPUs (AMD EPYC).", "Together these used 2.0 vCPU-hours."]}}